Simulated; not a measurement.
{"formula": "Zr4CoNiP2", "space_group": "Pm", "property": "electric field gradients and quadrupole couplings", "method": {"name": "r²SCAN", "program": "our DFT code", "known_error": "In our tests on 74 crystals, none a known magnet or with a U, 83 quadrupole couplings lay typically 10% from the measured ones, but small ones can be far off, and in four salts with nearly degenerate d orbitals Fe's Mössbauer splittings were mostly 1.6 to 3 times too large."}, "notes": ["The gradients are for atoms at rest. Vzz is the tensor's principal value of largest size. A coupling is the size of eQVzz/h, for the isotope's tabulated quadrupole moment Q (Stone, IAEA, INDC(NDS)-0833, 2021). A site's number counts its element's sites in the structure's order.", "The gradient at Ni is less sure than the known error says. In our repeats of gradients over 0.3 × 10²¹ V/m² that passed our other checks, our DFT code's and VASP's sizes differed by over a quarter at 17 of 48 sites of Ni and 12 of 44 of Ir, against 4% of all others.", "The gradients are those of the magnetic state, whose order, uneven filling of the orbitals or slight distortion can give a site a gradient or an asymmetry that the structure's symmetry forbids. Where it makes a site's atoms differ, the largest is given. An NQR line leaves out the hyperfine field of that order, which would split it.", "The remaining notes are on the crystal's structure and ground state.", "r²SCAN puts the magnetic metals Cr, Fe and Co too low in energy beside many of their compounds, so one that has been made can seem unstable, most of all where that element is among its competing phases.", "A non-collinear magnetic order, of which none was calculated, may be lower.", "r²SCAN can give a metal moments that are too large, or that the real one lacks, and can choose the wrong order."], "structure": {"cell": {"a": 5.244, "b": 3.632, "c": 7.463, "beta": 109.93}, "sites": [["Zr", "1a", 0, 0, 0], ["Zr", "1a", 0.4911, 0, 0.4953], ["Zr", "1b", 0.0704, 0.5, 0.6491], ["Zr", "1b", 0.5568, 0.5, 0.1346], ["Co", "1a", 0.4217, 0, 0.8649], ["Ni", "1b", 0.1333, 0.5, 0.2817], ["P", "1a", 0.9232, 0, 0.3591], ["P", "1b", 0.6379, 0.5, 0.7814]], "relaxed_in": "r²SCAN", "starting_structure": "a calculated one from the Open Quantum Materials Database"}, "values": {"sites": {"Zr1": {"Vzz_1e21_V_per_m2": -5.05, "asymmetry": 0.25, "isotope": "91Zr", "quadrupole_coupling_size_MHz": 21.5, "highest_NQR_line_MHz": 6.37}, "Zr2": {"Vzz_1e21_V_per_m2": -2.29, "asymmetry": 0.53, "isotope": "91Zr", "quadrupole_coupling_size_MHz": 9.74, "highest_NQR_line_MHz": 2.79}, "Zr3": {"Vzz_1e21_V_per_m2": 2.62, "asymmetry": 0.45, "isotope": "91Zr", "quadrupole_coupling_size_MHz": 11.2, "highest_NQR_line_MHz": 3.23}, "Zr4": {"Vzz_1e21_V_per_m2": -2.83, "asymmetry": 0.0, "isotope": "91Zr", "quadrupole_coupling_size_MHz": 12.1, "highest_NQR_line_MHz": 3.62}, "Co": {"Vzz_1e21_V_per_m2": -1.49, "asymmetry": 0.79, "Vzz_axis": "at 70° to its shortest bond (to P)", "isotope": "59Co", "quadrupole_coupling_size_MHz": 15.2, "highest_NQR_line_MHz": 3.04}, "Ni": {"Vzz_1e21_V_per_m2": 1.83, "asymmetry": 0.63, "isotope": "61Ni", "quadrupole_coupling_size_MHz": 7.16, "highest_NQR_line_MHz": 3.81}, "P1": {"Vzz_1e21_V_per_m2": 0.67, "asymmetry": 0.55}, "P2": {"Vzz_1e21_V_per_m2": 0.66, "asymmetry": 0.52}}}, "ground_state": {"method": "r²SCAN", "program": "our DFT code", "energy_above_hull_meV_per_atom": 3, "magnetic_order": "antiferromagnetic"}, "notes_on_the_results": {"notes": ["By Löwdin's projections, Co's d orbitals hold 7.85 electrons, and dxy + dx²−y² − (dxz + dyz)/2 − dz² is −0.02, with z along the axis of Vzz. These counts move charge from anions to cations, so they compare only between sites with like neighbours, and to about 0.03 electron. A positive imbalance makes Vzz more positive, but uneven p orbitals, which aren't counted, often outweigh it.", "At Zr1, Zr2, Zr3, Zr4, Ni, P1 and P2, a coarser mesh of k-points may change the gradient by up to a quarter, or by 0.04 × 10²¹ V/m² where it is small."]}, "run_times": {"this_property": ["Our DFT code, r²SCAN single point with electric field gradients, 2 runs (16 atoms, spin-polarised): 1.9 min (384 k-points) and 3.4 min (702 k-points) on 16 vCPUs (AMD EPYC).", "Our DFT code, r²SCAN single point (16 atoms, 384 k-points, spin-polarised): 2.2 min on 16 vCPUs (AMD EPYC).", "Together these used 2.0 vCPU-hours."]}}